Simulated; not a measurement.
{"formula": "Pb4Bi2S7", "space_group": "R-3m", "property": "band gap", "method": {"name": "HSE06, without phonons or spin–orbit coupling, but for the values that name the coupling", "program": "dft", "known_error": "In our tests on 56 compounds of Tl, Pb or Bi, HSE06 without spin–orbit coupling missed the measured gap by 0.5 eV on average, and was usually too wide."}, "notes": ["The change that spin–orbit coupling makes to the gap is from HSE06 made self-consistent with it.", "The gap with the coupling is the one to compare with measurement.", "In our tests on 16 gaps under 4 eV, HSE06 with the coupling was 0.2 eV narrower than measured on average, and it can be 1 eV narrower in an ionic crystal.", "The remaining notes are on the crystal's structure and ground state.", "The ground state's two gaps alone don't show whether spin–orbit coupling has inverted the bands."], "caution": "Some of these results are doubtful; see the notes after them.", "structure": {"cell": {"a": 4.122, "c": 69.264}, "sites": [["Pb", "6c", 0, 0, 0.076], ["Pb", "6c", 0, 0, 0.308], ["Bi", "6c", 0, 0, 0.4609], ["S", "3a", 0, 0, 0], ["S", "6c", 0, 0, 0.1472], ["S", "6c", 0, 0, 0.2322], ["S", "6c", 0, 0, 0.3839]], "relaxed_in": "r²SCAN+rVV10", "starting_structure": "a calculated one, made by putting other elements into a structure from the Materials Project or the Crystallography Open Database and relaxing it with the learned potential PET-OMat"}, "values": {"band_gap_eV": 1.01, "gap_type": "direct", "valence_top_at": "Γ", "conduction_bottom_at": "Γ", "least_direct_gap_eV": 1.01, "band_gap_with_spin_orbit_eV": 0.49, "least_direct_gap_with_spin_orbit_eV": 0.49}, "ground_state": {"method": "r²SCAN+rVV10", "program": "dft", "energy_above_hull_meV_per_atom": 18, "band_gap_eV": 0.81, "band_gap_with_spin_orbit_eV": 0.36, "magnetic_order": "none"}, "notes_on_the_results": {"notes": ["In so narrow a gap the coupling may have inverted the bands, which this calculation doesn't check."]}, "run_times": {"this_property": ["HSE06 single point with band energies, 2 runs (13 atoms, bands at 5 k-points): 26 s (25 k-points) and 36 s (49 k-points) on 16 vCPUs (AMD EPYC).", "HSE06+SOC single point with band energies (13 atoms, 49 k-points, bands at 1 k-point): 4.2 min on 32 vCPUs (Intel Xeon).", "Together these used 2.5 vCPU-hours."]}}